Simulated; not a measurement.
{"series": "A metal's adatom takes a ligand from the terrace and desorbs (the metal and its face: Cu on Cu(100); the element that it takes: I; its other ligands, which are O atoms: 0; the atoms of that element on the cell's terrace: 1)", "what_changes": "the atoms of that element that it already has", "about": "These values are gathered from the members' own records, and the series may have further members that aren't given here. A pair of members is compared in the methods that have both. The methods disagree on it if two put it in opposite orders, each by more than any stated margin, and it's otherwise too close to tell if one is within that margin. Signs are counted likewise. A percentage is null where the mean size is within the margin. Agreement between methods doesn't show that they're right.", "quantities": [{"quantity": "the barrier to the ligand's uptake, from the lowest earlier minimum, in eV", "methods_and_checks": ["Plane-wave PAW DFT on slabs in the DFT code, with no zero-point terms. A learned potential proposed the structures, r²SCAN+rVV10 converged them, and any other method is a single point on those. This sort of step hasn't been checked against measurements. In a related check of 14 measured bonds of H, O, Cl and I atoms to metals, r²SCAN+rVV10 overbound by a mean 12% (28% in the four with a halogen), where RPBE erred by 5%. RPBE has no dispersion term, so can put a state that dispersion binds, as it does a large adsorbed molecule, far too high. The methods' agreement is therefore also counted without it. Each member's path starts from just one arrangement. So a difference of several tenths of an eV, or as much as a barrier itself, may only reflect the side from which the ligand comes, or a missed path."], "members": [{"member": "0", "note": "The barrier's saddle is that of the approach across the terrace, with the new bond's atoms still 3.9 Å apart.", "r²SCAN+rVV10": 0.24, "rev-vdW-DF2": 0.2, "RPBE": 0.15}, {"member": "1", "note": "Its own record lists a doubt. One of its adsorbed product's ligands still sits in a hollow of the terrace. The barrier's saddle is that of the approach across the terrace, with the new bond's atoms still 3.9 Å apart.", "r²SCAN+rVV10": 0.22, "rev-vdW-DF2": 0.18, "RPBE": 0.15}], "agreement": {"margin": 0.03, "all methods but RPBE": {"on_each_member's_sign": {"agree": 2, "disagree": 0}, "on_each_pair's_order": {"agree": 0, "disagree": 0, "too_close_to_tell": 1}}, "all methods": {"on_each_member's_sign": {"agree": 2, "disagree": 0}, "on_each_pair's_order": {"agree": 0, "disagree": 0, "too_close_to_tell": 1}}, "rev-vdW-DF2 against r²SCAN+rVV10": {"on_each_member's_sign": {"agree": 2, "disagree": 0}, "on_each_pair's_order": {"agree": 0, "disagree": 0, "too_close_to_tell": 1}, "mean_difference": -0.04, "mean_absolute_difference_as_percent_of_the_mean_size": 17.4, "mean_absolute_difference_in_changes_between_members_as_percent_of_their_mean_size": null}, "RPBE against r²SCAN+rVV10": {"on_each_member's_sign": {"agree": 2, "disagree": 0}, "on_each_pair's_order": {"agree": 0, "disagree": 0, "too_close_to_tell": 1}, "mean_difference": -0.08, "mean_absolute_difference_as_percent_of_the_mean_size": 34.8, "mean_absolute_difference_in_changes_between_members_as_percent_of_their_mean_size": null}}}, {"quantity": "the reaction energy of the ligand's uptake, to the lowest adsorbed product found, in eV", "methods_and_checks": ["Plane-wave PAW DFT on slabs in the DFT code, with no zero-point terms. A learned potential proposed the structures, r²SCAN+rVV10 converged them, and any other method is a single point on those. This sort of step hasn't been checked against measurements. In a related check of 14 measured bonds of H, O, Cl and I atoms to metals, r²SCAN+rVV10 overbound by a mean 12% (28% in the four with a halogen), where RPBE erred by 5%. RPBE has no dispersion term, so can put a state that dispersion binds, as it does a large adsorbed molecule, far too high. The methods' agreement is therefore also counted without it."], "members": [{"member": "0", "r²SCAN+rVV10": 0.08, "rev-vdW-DF2": 0.09, "RPBE": 0.07}, {"member": "1", "note": "Its own record lists a doubt. One of its adsorbed product's ligands still sits in a hollow of the terrace.", "r²SCAN+rVV10": 0.07, "rev-vdW-DF2": 0.07, "RPBE": 0.08}], "agreement": {"margin": 0.03, "all methods but RPBE": {"on_each_member's_sign": {"agree": 2, "disagree": 0}, "on_each_pair's_order": {"agree": 0, "disagree": 0, "too_close_to_tell": 1}}, "all methods": {"on_each_member's_sign": {"agree": 2, "disagree": 0}, "on_each_pair's_order": {"agree": 0, "disagree": 0, "too_close_to_tell": 1}}, "rev-vdW-DF2 against r²SCAN+rVV10": {"on_each_member's_sign": {"agree": 2, "disagree": 0}, "on_each_pair's_order": {"agree": 0, "disagree": 0, "too_close_to_tell": 1}, "mean_difference": 0.005, "mean_absolute_difference_as_percent_of_the_mean_size": 6.7, "mean_absolute_difference_in_changes_between_members_as_percent_of_their_mean_size": null}, "RPBE against r²SCAN+rVV10": {"on_each_member's_sign": {"agree": 2, "disagree": 0}, "on_each_pair's_order": {"agree": 0, "disagree": 0, "too_close_to_tell": 1}, "mean_difference": 0.0, "mean_absolute_difference_as_percent_of_the_mean_size": 13.3, "mean_absolute_difference_in_changes_between_members_as_percent_of_their_mean_size": null}}}, {"quantity": "the desorption energy of the lowest adsorbed product found, in eV", "methods_and_checks": ["Plane-wave PAW DFT on slabs in the DFT code, with no zero-point terms. A learned potential proposed the structures, r²SCAN+rVV10 converged them, and any other method is a single point on those. This sort of step hasn't been checked against measurements. In a related check of 14 measured bonds of H, O, Cl and I atoms to metals, r²SCAN+rVV10 overbound by a mean 12% (28% in the four with a halogen), where RPBE erred by 5%. RPBE has no dispersion term, so can put a state that dispersion binds, as it does a large adsorbed molecule, far too high. The methods' agreement is therefore also counted without it."], "members": [{"member": "0", "r²SCAN+rVV10": 3.57, "rev-vdW-DF2": 2.96, "RPBE": 2.01}, {"member": "1", "note": "Its own record lists a doubt. One of its adsorbed product's ligands still sits in a hollow of the terrace.", "r²SCAN+rVV10": 4.43, "rev-vdW-DF2": 3.7, "RPBE": 2.3}], "agreement": {"margin": 0.03, "all methods but RPBE": {"on_each_member's_sign": {"agree": 2, "disagree": 0}, "on_each_pair's_order": {"agree": 1, "disagree": 0}}, "all methods": {"on_each_member's_sign": {"agree": 2, "disagree": 0}, "on_each_pair's_order": {"agree": 1, "disagree": 0}}, "rev-vdW-DF2 against r²SCAN+rVV10": {"on_each_member's_sign": {"agree": 2, "disagree": 0}, "on_each_pair's_order": {"agree": 1, "disagree": 0}, "mean_difference": -0.67, "mean_absolute_difference_as_percent_of_the_mean_size": 16.7, "mean_absolute_difference_in_changes_between_members_as_percent_of_their_mean_size": 14.0}, "RPBE against r²SCAN+rVV10": {"on_each_member's_sign": {"agree": 2, "disagree": 0}, "on_each_pair's_order": {"agree": 1, "disagree": 0}, "mean_difference": -1.84, "mean_absolute_difference_as_percent_of_the_mean_size": 46.1, "mean_absolute_difference_in_changes_between_members_as_percent_of_their_mean_size": 66.3}}}, {"quantity": "the reaction energy, to the product in the gas, in eV", "methods_and_checks": ["Plane-wave PAW DFT on slabs in the DFT code, with no zero-point terms. A learned potential proposed the structures, r²SCAN+rVV10 converged them, and any other method is a single point on those. This sort of step hasn't been checked against measurements. In a related check of 14 measured bonds of H, O, Cl and I atoms to metals, r²SCAN+rVV10 overbound by a mean 12% (28% in the four with a halogen), where RPBE erred by 5%. RPBE has no dispersion term, so can put a state that dispersion binds, as it does a large adsorbed molecule, far too high. The methods' agreement is therefore also counted without it."], "members": [{"member": "0", "r²SCAN+rVV10": 3.65, "rev-vdW-DF2": 3.06, "RPBE": 2.08}, {"member": "1", "note": "Its own record lists a doubt. One of its adsorbed product's ligands still sits in a hollow of the terrace.", "r²SCAN+rVV10": 4.5, "rev-vdW-DF2": 3.77, "RPBE": 2.39}], "agreement": {"margin": 0.03, "all methods but RPBE": {"on_each_member's_sign": {"agree": 2, "disagree": 0}, "on_each_pair's_order": {"agree": 1, "disagree": 0}}, "all methods": {"on_each_member's_sign": {"agree": 2, "disagree": 0}, "on_each_pair's_order": {"agree": 1, "disagree": 0}}, "rev-vdW-DF2 against r²SCAN+rVV10": {"on_each_member's_sign": {"agree": 2, "disagree": 0}, "on_each_pair's_order": {"agree": 1, "disagree": 0}, "mean_difference": -0.66, "mean_absolute_difference_as_percent_of_the_mean_size": 16.2, "mean_absolute_difference_in_changes_between_members_as_percent_of_their_mean_size": 16.5}, "RPBE against r²SCAN+rVV10": {"on_each_member's_sign": {"agree": 2, "disagree": 0}, "on_each_pair's_order": {"agree": 1, "disagree": 0}, "mean_difference": -1.84, "mean_absolute_difference_as_percent_of_the_mean_size": 45.2, "mean_absolute_difference_in_changes_between_members_as_percent_of_their_mean_size": 63.5}}}]}